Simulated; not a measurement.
{"formula": "Zr4In3Al", "space_group": "P4/mmm", "property": "Bader charges", "method": {"name": "r²SCAN, with Bader's analysis of the density", "program": "our DFT code", "known_error": "In our tests on over 100 crystals, our DFT code's and VASP's mean charges of an element differed by 0.01 e in the median, and by about 0.3 e at most, in perchlorates, where our DFT code's match a calculation with all the electrons."}, "notes": ["A Bader charge is not an oxidation state: in a salt it's usually smaller, and in an alloy it also counts how the atoms share the space.", "Our own script averages the atoms' charges, and gives any maximum of the density on a bond between two like atoms of a non-metal or metalloid to those atoms.", "Electrons between the atoms, as in an electride, count as an atom's unless the density has a maximum there."], "values": {"mean_charges_e": {"Zr": 0.84, "In": -0.85, "Al": -0.83}, "mean_basin_volumes_Å3": {"Zr": 18.2, "In": 25.4, "Al": 21.1}}, "structure": {"cell": {"a": 3.106, "c": 17.624}, "sites": [["Zr", "2g", 0, 0, 0.1264], ["Zr", "2g", 0, 0, 0.3867], ["In", "1c", 0.5, 0.5, 0], ["In", "2h", 0.5, 0.5, 0.2556], ["Al", "1d", 0.5, 0.5, 0.5]], "relaxed_in": "r²SCAN", "starting_structure": "a calculated one from the Alexandria database"}, "ground_state": {"method": "r²SCAN", "program": "our DFT code", "energy_above_hull_meV_per_atom": 13, "magnetic_order": "none"}, "run_times": {"this_property": ["Our DFT code, r²SCAN single point with Bader charges (8 atoms, 484 k-points): 16 s on 4 vCPUs (AMD EPYC)."]}}